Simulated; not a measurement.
{"material": "Ruddlesden–Popper Sr₃Sn₂O₇, stress-free", "wanted": "its permittivity, soft modes and gap, as a capacitor's dielectric", "series": ["Ruddlesden–Popper Sr₃M₂O₇, stress-free: M changes", "Ruddlesden–Popper Srₙ₊₁SnₙO₃ₙ₊₁, stress-free: n changes", "Ruddlesden–Popper A₃Sn₂O₇, stress-free: A changes"], "method": "Plane-wave PAW DFT in VASP 6.6.1 (a patched build, r10), at 0 K and without spin, in a neutral periodic cell, Sr₆Sn₄O₁₄. It has a cutoff of 600 eV, mostly the GW potentials, a correction for Pulay stress, and 16 k-points, moved a quarter of a step off Γ. The learned potential PET-MAD searched for distortions from 34 shaken starts, and PBEsol relaxed its lowest 2 minima and went on from the lowest. Each functional relaxed the atoms and the lattice itself, and went on downhill wherever a vibration at Γ was unstable, alone or with a strain, whose stiffness was taken from the learned potential. So only distortions with this cell's period were tried. Force constants are by central differences: along all 69 directions in PBEsol, and along the soft and polar ones (12 in r²SCAN+rVV10 and 12 in the LDA) in the others, with PBEsol's between the rest. Optical permittivities and Born charges are by perturbation theory, which VASP doesn't have for meta-GGAs. So each permittivity that is labelled r²SCAN+rVV10 has that functional's structure and forces, but PBEsol's optical part and Born charges on that structure. For fields of 1 MV/cm, the atoms are relaxed at fixed strain under the field's forces on their zero-field Born charges, with the symmetry that the field leaves. Gaps are on a finer mesh through Γ. A hybrid's is for the r²SCAN+rVV10 structure, as PBEsol's gap there plus the hybrid's change from it on a coarse mesh. The dielectric-dependent hybrid is PBE0 with its share of exact exchange set to 1 over PBEsol's mean optical permittivity there.", "definitions": "Permittivities are relative and at fixed strain, for one domain with classical ions at 0 K, and have no part from moving walls, hopping defects or carriers. a, b and c are the conventional axes of the ideal Ruddlesden–Popper structure, as this cell deforms them. Where it shears them, values along a, b and c are along the three perpendicular directions that lie nearest to them. A mean is a third of the trace. A numerical range is for every force constant being 0.1 eV/Å² stiffer or softer, and a permittivity is given as over a value where a direction that carries a dipole is too flat to resolve. The permittivity between two fields is the change in electric displacement over the change in field, each applied to the relaxed cell. An axis's soft mode is the lowest transverse vibration that gives at least a tenth of the ions' permittivity along it, or else the one that gives most. Where several give about a tenth, a slight change in the forces can change which that is. A negative frequency is an imaginary one. A polar distortion is one that allows a polarisation which the ions on their ideal sites wouldn't, and may be only a dopant's off-centring. Shifts are from the nearest ideal sites, less the anions' mean shift. Their polarisation has no part from the electrons, and includes that of the atoms that move around a dopant or vacancy, which isn't ferroelectricity. Space groups hold within 0.012 Å, and coordinations are Hoppe's effective ones. A cell's framework is the bonds of the cations on Sn's sites, up to 1.3 times each one's mean length. The cell counts as its phase while it keeps most of the ideal framework's bonds, gains few others, and keeps roughly its shape, so it may be tilted, distorted, or rebuilt around a dopant.", "known_errors": ["Against measurements, where the first method is judged by marks that were set beforehand. In these checks alone, a cell with any polar distortion counts as having a 1/ε of 0, since none of the measured crystals is ferroelectric.", "1/ε of zirconates, hafnates, scandates and like perovskites at room temperature, in r²SCAN+rVV10, PBEsol and the LDA: 22 values are off by a mean 10%, 13% and 11%, or with signs −2.5%, −8% and −2.3% (mark 20%). That passes.", "1/ε between undoped oxides or their axes, in r²SCAN+rVV10, PBEsol and the LDA: 20 changes are off by 23%, 24% and 26% of their mean size (mark 50%); the sign is right in 20, 20 and 20 of 20 (mark 80%). That passes. Scored again afterwards, with each polar cell's own permittivity: 20 changes are off by 24%, 26% and 26% of their mean size; the sign is right in 20, 19 and 20 of 20.", "The permittivity in a field has no check against measurements for such oxides.", "Undoped oxides' soft modes at room temperature, in r²SCAN+rVV10, PBEsol and the LDA: 11 values are off by a mean 17%, 27% and 15%, or with signs −14%, −27% and −9% (mark 15%). That misses.", "Undoped oxides' lattice constants at room temperature, in r²SCAN+rVV10, PBEsol and the LDA: 12 values are off by a mean 0.2%, 0.3% and 1.2%, or with signs −0.2%, −0.3% and −1.2% (mark 0.5%). That passes.", "Undoped oxides' optical permittivity, which for the first method is PBEsol's on its structure, in r²SCAN+rVV10, PBEsol and the LDA: 7 values are off by a mean 15%, 16% and 15%, or with signs 15%, 16% and 15% (mark 10%). That misses.", "Undoped oxides' gaps, mostly optical ones, in HSE06, the dielectric-dependent hybrid, r²SCAN+rVV10, PBEsol and the LDA: 18 values are off by a mean 8%, 6%, 29%, 42% and 40%, or with signs −2.6%, 3.0%, −29%, −42% and −40% (mark 10%); 11 changes are off by 38%, 20%, 38%, 48% and 43% of their mean size (mark 50%); the sign is right in 10, 11, 10, 9 and 10 of 11 (mark 80%). That passes.", "A ferroelectric cell's permittivity is that of one frozen domain. So a dopant or strain that makes it more polar can lower it here, and yet raise it at room temperature, by bringing the Curie point nearer. No such permittivity has a check against measurements.", "A finer k-mesh moved a soft mode's force constant by up to 0.1 eV/Å² in rutile, anatase and SrTiO₃, which is about 3% of a permittivity of 100, and 30% of one of 1,000. Equivalent axes can differ by as much. Four cases were repeated whole on finer meshes, which moved their gaps by under 1%.", "In the first 63 repeats in Quantum ESPRESSO, with other potentials, PBEsol's 1/ε differed by a median 3%. Soft crystals differed more: KTaO₃'s permittivity was about 330 here and 2,500 there, and BaO's 109 and 75.", "The learned potential slightly favours polar forms. Of the first 135 cells that were searched again from another seed, two ended lower, by 1 and 4 meV per formula unit. "], "static_permittivity_along_a_b_c": {"r²SCAN+rVV10": [17.5, 17.5, 12.5], "PBEsol": [17.7, 17.7, 13.2], "LDA": [16.7, 16.7, 12.6]}, "mean_static_permittivity": {"r²SCAN+rVV10": 15.8, "PBEsol": 16.2, "LDA": 15.3}, "principal_static_permittivities": {"r²SCAN+rVV10": [12.5, 14.9, 20.2], "PBEsol": [13.2, 15.5, 20.0], "LDA": [12.6, 14.6, 18.7]}, "optical_permittivity_along_a_b_c": {"PBEsol on the r²SCAN+rVV10 structure": [4.15, 4.15, 4.14], "PBEsol": [4.19, 4.19, 4.15], "LDA": [4.12, 4.12, 4.1]}, "along b (the most polarisable axis in PBEsol)": {"static_permittivity's_numerical_range": {"r²SCAN+rVV10": [17.1, 17.9], "PBEsol": [17.4, 18.1], "LDA": [16.3, 17.0]}, "permittivity_between_fields_of_±1_MV_per_cm": {"r²SCAN+rVV10": 17.6, "PBEsol": 17.7, "LDA": 16.6}, "polarisation_gained_in_each_field_uC_per_cm2": {"r²SCAN+rVV10": [1.46, 1.48], "PBEsol": [1.47, 1.49], "LDA": [1.37, 1.39]}, "energy_stored_in_each_field_J_per_cm3": {"r²SCAN+rVV10": [0.73, 0.75], "PBEsol": [0.73, 0.74], "LDA": [0.68, 0.7]}}, "soft_mode_along_a_b_c_per_cm": {"r²SCAN+rVV10": [135, 135, 159], "PBEsol": [137, 137, 153], "LDA": [144, 144, 159]}, "its_share_of_the_ions'_permittivity": {"r²SCAN+rVV10": [0.23, 0.23, 0.18], "PBEsol": [0.19, 0.19, 0.17], "LDA": [0.18, 0.18, 0.14]}, "the_cell's_lowest_and_highest_optical_vibration_per_cm": {"PBEsol": [81, 714]}, "gap_eV": {"r²SCAN+rVV10": 3.21, "PBEsol": 2.47, "LDA": 2.74, "HSE06": 4.21, "dielectric-dependent hybrid": 4.86}, "dielectric-dependent_hybrid's_share_of_exact_exchange": 0.241, "space_group": {"r²SCAN+rVV10": "Cmc2_1, with a polar distortion", "PBEsol": "Cmc2_1, with a polar distortion", "LDA": "Cmc2_1, with a polar distortion"}, "a_b_c_A": {"r²SCAN+rVV10": [4.047, 4.047, 20.658], "PBEsol": [4.062, 4.062, 20.589], "LDA": [4.019, 4.019, 20.409]}, "angles_deg": {"r²SCAN+rVV10": [90.0, 90.0, 89.7], "PBEsol": [90.0, 90.0, 89.9], "LDA": [90.0, 90.0, 89.9]}, "volume_per_formula_unit_A3": {"r²SCAN+rVV10": 169.18, "PBEsol": 169.82, "LDA": 164.83}, "mean_polar_shift_of_Sn_along_a_b_c_A": {"r²SCAN+rVV10": [-0.004, 0.004, 0.0], "PBEsol": [-0.007, 0.007, 0.0], "LDA": [-0.006, 0.006, 0.0]}, "polarisation_of_the_ions'_shifts_by_formal_charges_uC_per_cm2": {"r²SCAN+rVV10": 2.4, "PBEsol": 3.9, "LDA": 3.8}, "mean_angle_at_the_anions_that_join_octahedra_deg": {"r²SCAN+rVV10": 160.7, "PBEsol": 157.8, "LDA": 157.7}, "what_explains_them_in_r²SCAN+rVV10": {"by_element": {"Sr": {"mean_bond_A": 2.643, "shortest_bond_A": 2.422, "coordination": 7.4, "largest_shift_A": 0.15, "mean_PBEsol_born_charge_along_a_b_c_e": [2.43, 2.43, 2.62]}, "Sn": {"mean_bond_A": 2.054, "shortest_bond_A": 2.045, "coordination": 6.0, "largest_shift_A": 0.05, "mean_PBEsol_born_charge_along_a_b_c_e": [4.28, 4.28, 3.85]}, "O": {"largest_shift_A": 0.36, "mean_PBEsol_born_charge_along_a_b_c_e": [-2.27, -2.27, -2.22]}}, "framework's_bonds": {"ideal": 24, "lost": 0, "new": 0}, "valence_edge": {"over_the_mean_potential_at_the_oxygen_cores_eV": 121.64, "elements'_shares": {"O": 0.95}}, "conduction_edge": {"over_the_mean_potential_at_the_oxygen_cores_eV": 124.85, "elements'_shares": {"O": 0.46, "Sn": 0.44, "Sr": 0.1}}}, "r²SCAN+rVV10_structure": {"cell_A": [[4.058, 4.058, 0.0], [4.036, -4.036, 0.0], [-2.029, -2.029, -10.329]], "fractional_positions": {"Sr": "0.1965 0.4817 0.3750; 0.0021 0.5233 0.0000; 0.6784 0.9817 0.3750; 0.3035 0.9817 0.6250; 0.4979 0.0233 0.0000; 0.8216 0.4817 0.6250", "Sn": "0.4025 0.5008 0.8036; 0.0975 0.0008 0.1964; 0.9011 0.0008 0.8036; 0.5989 0.5008 0.1964", "O": "0.1355 0.2803 0.8298; 0.1942 0.7803 0.8298; 0.2550 0.5097 0.6067; 0.3058 0.2803 0.1702; 0.6114 0.2208 0.7830; 0.2450 0.0097 0.3933; 0.8518 0.0097 0.6067; 0.9386 0.9900 0.0000; 0.3645 0.7803 0.1702; 0.6715 0.7208 0.7830; 0.8886 0.7208 0.2170; 0.8285 0.2208 0.2170; 0.6482 0.5097 0.3933; 0.5614 0.4900 0.0000"}}, "run_times": ["a search with the learned potential PET-MAD, 3 runs (16 to 24 atoms): 47 to 84 s each on 16 vCPUs (AMD EPYC, Intel Xeon).", "PBEsol relaxation in VASP, 7 runs (16 to 24 atoms): 122 to 277 s each on 16 vCPUs (AMD EPYC, Intel Xeon).", "PBEsol forces on displaced atoms in VASP, 7 runs (16 to 24 atoms): 356 to 1,278 s each on 16 vCPUs (AMD EPYC).", "r²SCAN+rVV10 relaxation in VASP, 3 runs (16 to 24 atoms): 648 to 1,479 s each on 16 vCPUs (AMD EPYC).", "PBEsol permittivity and Born charges by perturbation theory in VASP, 4 runs (16 to 24 atoms): 752 to 2,940 s each on 16 vCPUs (AMD EPYC, Intel Xeon).", "r²SCAN+rVV10 forces on displaced atoms in VASP, 8 runs (16 to 24 atoms): 381 to 1,476 s each on 16 vCPUs (AMD EPYC).", "r²SCAN+rVV10 relaxation under constant forces in VASP, 2 runs (24 atoms): 1,490 to 1,560 s each on 16 vCPUs (AMD EPYC).", "r²SCAN+rVV10 levels on a fine mesh in VASP (24 atoms): 436 s on 16 vCPUs (AMD EPYC).", "PBEsol relaxation under constant forces in VASP, 2 runs (24 atoms): 286 to 381 s each on 16 vCPUs (AMD EPYC).", "PBEsol levels on a fine mesh in VASP, 4 runs (16 to 24 atoms): 132 to 277 s each on 16 vCPUs (AMD EPYC, Intel Xeon).", "LDA relaxation in VASP, 3 runs (16 to 24 atoms): 261 to 393 s each on 16 vCPUs (AMD EPYC).", "LDA forces on displaced atoms in VASP, 4 runs (16 to 24 atoms): 158 to 966 s each on 16 vCPUs (AMD EPYC, Intel Xeon).", "LDA permittivity and Born charges by perturbation theory in VASP (24 atoms): 1,769 s on 16 vCPUs (Intel Xeon).", "LDA relaxation under constant forces in VASP, 2 runs (24 atoms): 253 to 380 s each on 16 vCPUs (AMD EPYC).", "LDA levels on a fine mesh in VASP (24 atoms): 214 s on 16 vCPUs (AMD EPYC).", "HSE06 single point in VASP, 3 runs (16 to 24 atoms): 338 to 765 s each on 32 vCPUs (AMD EPYC, Intel Xeon).", "dielectric-dependent hybrid single point in VASP (24 atoms): 513 s on 32 vCPUs (Intel Xeon)."]}